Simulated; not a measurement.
{"formula": "K2CaYbBi2", "space_group": "P-4m2", "property": "effective masses", "method": {"name": "r²SCAN+rVV10 without spin–orbit coupling or phonons, as the bare bands' conductivity masses, averaged over each edge's carriers at 300 K", "program": "The DFT code and BoltzTraP2 26.3.1"}, "notes": ["A carrier's mass is the harmonic mean over directions.", "The distance to the next band is the least at one k-point, among the states within 0.1 eV of the edge.", "Spin–orbit coupling on its heavy atoms can change the masses markedly.", "Values are capped at 50 mₑ. A heavier mass is only rough, and the interpolation's noise can make it far too light.", "Coordinates of k are in the reciprocal axes of the conventional cell.", "The remaining notes are on the crystal's structure and ground state.", "r²SCAN binds trivalent Yb too weakly, by about 0.6 eV for each Yb atom beyond its usual error, and divalent YbCl₂ by 0.4, in our tests against measurement.", "r²SCAN puts ytterbium's filled 4f states too high, so the real gap may be much wider than r²SCAN's.", "With spin–orbit coupling a gap in r²SCAN+rVV10 is usually too narrow, so it needn't be nearer the real one than the gap without."], "caution": "Some of these results are doubtful; see the notes after them.", "values": {"electron_mass_mₑ": 0.4, "electron_masses_by_direction_mₑ": {"in the ab plane": 0.35, "along c": 0.58}, "electron_density_of_states_mass_mₑ": 0.45, "effective_density_of_conduction_states_at_300_K_per_cm3": 7.7e+18, "conduction_bottom_at": "Γ", "distance_to_the_next_conduction_band_eV": 0.83, "hole_mass_mₑ": "over 50", "hole_masses_by_direction_mₑ": {"in the ab plane": "over 50", "along c": "over 50"}, "hole_density_of_states_mass_mₑ": "over 50", "valence_top_at": "near k = (0.26, 0.26, 0.43)", "distance_to_the_next_valence_band_eV": 0.0}, "structure": {"cell": {"a": 5.319, "c": 8.406}, "sites": [["K", "2g", 0, 0.5, 0.3648], ["Ca", "1a", 0, 0, 0], ["Yb", "1b", 0.5, 0.5, 0], ["Bi", "2g", 0, 0.5, 0.7898]], "relaxed_in": "r²SCAN+rVV10", "starting_structure": "a calculated one from the Open Quantum Materials Database"}, "ground_state": {"method": "r²SCAN+rVV10", "program": "dft", "energy_above_hull_meV_per_atom": 7, "magnetic_order": "none"}, "notes_on_the_results": {"notes": ["Holes, whose edge lies at a point near k = (0.26, 0.26, 0.43): 240 mₑ in the ab plane and 1200 along c, with a harmonic mean of 320. Their density-of-states mass, with all bands and valleys, is 82 mₑ. At the edge's own wavevector, the next band lies 0.02 eV lower. Among the states within 0.1 eV of the edge, that vertical distance falls to zero.", "The gap of these bands, 0.16 eV, is well under HSE06's, 1.30, so their edges may be other states than the real ones, or have other shapes.", "A check of the slopes at some points suggests that the interpolation makes the holes about 9% too heavy.", "r²SCAN+rVV10 puts ytterbium's filled 4f states too high, so the holes here may be theirs where a real crystal's aren't.", "The remaining notes are on the crystal's structure and ground state.", "Spin–orbit coupling takes the ground state's density of states at the Fermi level from 0.00 to 2.48 per eV per atom."], "on_the_method": {"known_error": "We have no test on bands as narrow as its holes', whose masses depend strongly on the functional, and whose real carriers often hop as small polarons."}}, "run_times": {"this_property": ["r²SCAN+rVV10 single point with band energies, 5 runs (6 atoms, 96 k-points): from 14 s (bands at 1 k-point) to 31 s (bands at 79 k-points) on 4 vCPUs (Intel Xeon), summing to 2.1 min.", "r²SCAN+rVV10 single point with band energies, 2 runs (6 atoms, 96 k-points, bands at 320 k-points): 9 to 31 s each on 16 vCPUs.", "BoltzTraP2, band interpolation and Boltzmann transport (6 atoms, 9 bands, 261 irreducible k-points): 11 s on 4 vCPUs (AMD EPYC).", "Together these used 20 vCPU-minutes."]}}